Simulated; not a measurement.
{"conductor": "Ir (fcc)", "grain_boundary": "asymmetric 52.2° boundary (3 -4 0)/(2 -11 10) (Σ75)", "guest": "C", "series": ["One C atom in each repeat of the asymmetric 52.2° boundary (3 -4 0)/(2 -11 10) (Σ75) of Ir (fcc)"], "method_of_the_energies": "Plane-wave PAW DFT in our DFT code, at 0 K, without vibrations or spin–orbit coupling. The periodic cell has 241 atoms, and two boundaries about 16 Å apart, which an inversion makes alike. r²SCAN relaxed its atoms (to 0.015 eV/Å, on a coarser mesh, and without the program's test for saddles) and its third vector. The energies are single points on a mesh of 18 k-points in the whole zone, in a single layer along the normal, with a Gaussian smearing of 0.15 eV extrapolated to none, and with the search for lower electronic states on. Those in PBEsol and RPBE are on r²SCAN's structures, scaled evenly to each method's own bulk volume. The plane waves fade out smoothly around 570 eV in r²SCAN, 510 eV in PBEsol and 510 eV in RPBE. The segregation energy is the cost of moving the guest to the boundary from the perfect crystal, so a negative one favours the boundary. In the perfect crystal the guest has the lowest of 3 forms that r²SCAN relaxed, in holes that a learned potential proposed or in an atom's place. That cell is fixed, and has 144 sites and 70 k-points. Any of the host's atoms that are gained or lost count at the bulk's energy. The clean boundary has the same cutoffs and k-points.", "method_of_the_resistance": "Landauer transmission at zero bias between two semi-infinite perfect crystals, from plane-wave PAW DFT in our DFT code, in r²SCAN, PBEsol, LAK (the meta-GGA of Lebeda, Aschebrock and Kümmel) and PBEsol+SOC (with spin–orbit coupling), all on one structure. The junction's potential comes from a slab of 355 atoms, with about 15 Å or more of each crystal, k-points that span 38 Å or more, a Gaussian smearing of 0.1 eV and no search for lower electronic states. Each crystal's potential comes from a bulk run of its own. The plane waves fade out smoothly around 570 eV in r²SCAN, 510 eV in PBEsol, 570 eV in LAK and 510 eV in PBEsol+SOC. The conductance per area, G, is averaged over the electrons' energies at 300 K, with the atoms at rest, and is summed over 42 inequivalent k-points in r²SCAN, on a fixed mesh of 10×8. With G₁ and G₂ the perfect crystals' ballistic conductances, the specific resistance is 1/G − (1/G₁ + 1/G₂)/2, a formula that takes the arriving electrons' directions to be randomised. 1 fΩ m² is 10⁻¹⁵ Ω m². The junction is one boundary of the periodic cell, cut midway to the next on each side, and not relaxed again. The program's second, refined self-consistent run was left out.", "structure_found_by": "The clean boundary is the lowest that r²SCAN relaxed after a search on learned potentials. The learned potential PET-MAD relaxed one C atom in each of 183 of the boundary's holes, which gave 160 unlike sites that lie within 4 Å of its plane and beside a disturbed atom. This series takes that potential's three lowest, and others spread evenly over its ranks. This one was number 3 from the lowest, and r²SCAN relaxed it, with no annealing. The guests repeat with the cell.", "tests": "For three lone O and C atoms at such boundaries in Ru and Cu, finer meshes at the boundary changed the segregation energy by at most 0.025 eV (2.5%). A finer sum over k-points, with 15 Å of each crystal in place of 11, changed the added resistance by at most 3% of itself. Thicker grains weren't tested with a guest. Without one, grains about 1.7 times as thick changed the resistance by 7% in MoSi2, by 4% in Cu and by under 2% in seven other conductors. On 15 ordered grain boundaries in 11 conductors, 25 Å of each crystal in the slab changed the resistance by at most 0.5%. As a second code, SIESTA with TBtrans repeated 21 of our smaller general boundaries and faults in PBEsol, on the same structures and by the same formula. Of those, 9 had guests, and all were drawn at random. Our DFT code's whole resistance differed from SIESTA's by a median 0.9%, and by at most 19%.", "lab_check": "We found no usable measurement of what a known amount of an impurity adds to a boundary's resistance. On elemental metals' clean boundaries this method missed its lab check, as in earlier studies, since real polycrystals resisted up to several times as much. These energies haven't been compared with measurements.", "geometry": {"chosen": "At random, from the boundaries with unlike planes on the two sides that fit a small periodic cell, are turned by over 15° and lie over 10° from a symmetric one, leaving out those near Σ3 to Σ11. It stands for a general boundary, but isn't a draw from a real film's.", "lower grain": {"plane": "(3 -4 0)", "along_x": "[4 3 1]"}, "upper grain": {"plane": "(2 -11 10)", "along_x": "[5 0 -1]"}, "disorientation_deg": 52.2, "that_smallest_equivalent_rotation's_axis_from_the_boundary's_normal_deg": 90, "sigma": 75, "largest_strain_of_either_grain_in_the_plane_percent": 0.0, "r²SCAN_lattice_constants_A": [3.845, 3.845, 3.845]}, "guests_per_nm2": 0.9, "segregation_energy_eV": {"r²SCAN": -1.72, "PBEsol": -1.66, "RPBE": -1.51}, "resistance": {"r²SCAN": {"specific_resistance_fOhm_m2": 0.589, "conductance_per_fOhm_m2": 0.9236, "perfect_crystal's_ballistic_conductance_per_fOhm_m2": {"lower grain": 2.04, "upper grain": 2.01}, "percent_of_channels_reflected": {"lower grain": 54.7, "upper grain": 54.0}, "percent_that_must_reflect_for_want_of_a_channel_at_the_same_wavevector_of_this_cell": {"lower grain": 4.0, "upper grain": 3.0}, "change_in_the_resistance_on_every_other_k_point_percent": 0.4}, "PBEsol": {"specific_resistance_fOhm_m2": 0.574, "conductance_per_fOhm_m2": 0.9402, "perfect_crystal's_ballistic_conductance_per_fOhm_m2": {"lower grain": 2.06, "upper grain": 2.03}, "percent_of_channels_reflected": {"lower grain": 54.3, "upper grain": 53.7}, "percent_that_must_reflect_for_want_of_a_channel_at_the_same_wavevector_of_this_cell": {"lower grain": 4.0, "upper grain": 3.0}, "change_in_the_resistance_on_every_other_k_point_percent": 0.6}, "LAK": {"specific_resistance_fOhm_m2": 0.617, "conductance_per_fOhm_m2": 0.8929, "perfect_crystal's_ballistic_conductance_per_fOhm_m2": {"lower grain": 2.01, "upper grain": 1.97}, "percent_of_channels_reflected": {"lower grain": 55.5, "upper grain": 54.8}, "percent_that_must_reflect_for_want_of_a_channel_at_the_same_wavevector_of_this_cell": {"lower grain": 4.0, "upper grain": 3.0}, "change_in_the_resistance_on_every_other_k_point_percent": 0.3}, "PBEsol+SOC": {"specific_resistance_fOhm_m2": 0.613, "conductance_per_fOhm_m2": 0.8847, "perfect_crystal's_ballistic_conductance_per_fOhm_m2": {"lower grain": 1.95, "upper grain": 1.92}, "percent_of_channels_reflected": {"lower grain": 54.6, "upper grain": 54.0}, "percent_that_must_reflect_for_want_of_a_channel_at_the_same_wavevector_of_this_cell": {"lower grain": 4.0, "upper grain": 3.0}, "change_in_the_resistance_on_every_other_k_point_percent": 0.1}}, "its_range_across_methods_as_percent_of_their_mean": 7.2, "resistivity_that_one_such_boundary_across_a_line_every_10_nm_would_add_uOhm_cm": {"r²SCAN": 5.89, "PBEsol": 5.74, "LAK": 6.17, "PBEsol+SOC": 6.13}, "the_clean_boundary": {"r²SCAN_energy_J_m2": 1.83, "specific_resistance_fOhm_m2": {"r²SCAN": 0.587, "PBEsol": 0.573, "LAK": 0.616, "PBEsol+SOC": 0.612}}, "added_resistance": {"fOhm_m2": {"r²SCAN": 0.002, "PBEsol": 0.002, "LAK": 0.002, "PBEsol+SOC": 0.002}, "as_percent_of_the_clean": {"r²SCAN": 0.3, "PBEsol": 0.3, "LAK": 0.3, "PBEsol+SOC": 0.3}, "agreement": "It's within our margin of 1.5% in every method.", "fOhm_m2_on_every_other_k_point": {"r²SCAN": 0.004, "PBEsol": 0.004, "LAK": 0.003, "PBEsol+SOC": 0.003}}, "the_boundary": {"about": "In r²SCAN, against the perfect crystal with as many atoms. An atom is disturbed if its dozen or so nearest neighbours lie, as a root mean square, over 0.27 Å from their places on either side. Those counts, the distances and the holes are of the host's atoms alone. A guest's neighbours reach to 1.25 times its shortest bond to another element, allowing for the atoms' sizes.", "guests": [{"height_over_the_boundary's_plane_A": 0.2, "neighbours_A": [["Ir", 1.97], ["Ir", 1.99], ["Ir", 1.99], ["Ir", 2.08], ["Ir", 2.12]], "Voronoi_volume_A3": 10.1, "Bader_charge_e": -0.59}], "the_guest_in_the_bulk": {"sort": "an added atom", "neighbours_A": [["Ir", 2.03], ["Ir", 2.03], ["Ir", 2.03], ["Ir", 2.03], ["Ir", 2.03], ["Ir", 2.03]], "Voronoi_volume_A3": 8.4, "Bader_charge_e": -0.67}, "farthest_that_a_host_atom_moved_A": 0.18, "with_the_guests": {"repeat's_area_A2": 110.9, "excess_volume_A3_per_A2": 0.38, "disturbed_atoms_per_nm2": 35.2, "thickness_of_their_layer_A": 7.7, "change_in_pairs_within_3.28_A_per_nm2": {"Ir–Ir": -23.4}, "shortest_distances_A": {"Ir–Ir": {"here": 2.48, "in_the_bulk": 2.72}}, "roomiest_hole's_distance_to_its_atoms_A": {"here": 2.21, "in_the_bulk": 1.92}}, "clean": {"repeat's_area_A2": 110.9, "excess_volume_A3_per_A2": 0.33, "disturbed_atoms_per_nm2": 36.1, "thickness_of_their_layer_A": 7.7, "change_in_pairs_within_3.28_A_per_nm2": {"Ir–Ir": -25.3}, "shortest_distances_A": {"Ir–Ir": {"here": 2.49, "in_the_bulk": 2.72}}, "roomiest_hole's_distance_to_its_atoms_A": {"here": 2.28, "in_the_bulk": 1.92}}}, "structure": {"repeat_in_the_plane_A": [[9.8028, 0.0, 0.0], [2.2622, 11.3109, 0.0]], "lower_crystal": {"fills_the_heights_below_A": 0.0, "vectors_A": [[0.7541, 3.7703, 0.0], [-9.0487, 3.7703, 0.0], [-2.6392, 0.5278, 0.3845]], "atoms_A": [["Ir", 2.074, 3.506, -0.192]]}, "atoms_between_A": [["Ir", 9.999, 7.812, 0.177], ["Ir", 9.237, 4.032, 0.181], ["Ir", 8.483, 0.261, 0.194], ["Ir", 7.346, 8.324, 0.553], ["Ir", 6.601, 4.569, 0.582], ["Ir", 5.843, 0.792, 0.588], ["Ir", 4.709, 8.854, 0.929], ["Ir", 3.202, 1.325, 0.963], ["Ir", 3.948, 5.095, 0.976], ["Ir", 2.071, 9.399, 1.324], ["Ir", 1.311, 5.61, 1.344], ["Ir", 0.56, 1.851, 1.365], ["Ir", 8.494, 6.146, 1.7], ["Ir", 9.235, 9.925, 1.718], ["Ir", 7.731, 2.357, 1.772], ["Ir", 6.584, 10.448, 2.092], ["Ir", 5.851, 6.671, 2.102], ["Ir", 5.087, 2.912, 2.119], ["Ir", 3.185, 7.205, 2.486], ["Ir", 3.951, 10.973, 2.498], ["Ir", 2.451, 3.436, 2.531], ["Ir", 10.379, 7.773, 2.862], ["Ir", 9.607, 3.946, 2.886], ["Ir", 8.861, 0.18, 2.888], ["Ir", 7.0, 4.477, 3.221], ["Ir", 7.743, 8.24, 3.246], ["Ir", 6.22, 0.702, 3.309], ["Ir", 5.047, 8.767, 3.589], ["Ir", 4.333, 5.022, 3.653], ["Ir", 3.566, 1.266, 3.683], ["Ir", 0.951, 1.743, 4.018], ["Ir", 2.466, 9.371, 4.033], ["Ir", 1.686, 5.551, 4.048], ["Ir", 8.896, 6.106, 4.342], ["Ir", 9.609, 9.861, 4.43], ["Ir", 8.081, 2.162, 4.547], ["Ir", 6.959, 10.267, 4.707], ["Ir", 6.253, 6.573, 4.752], ["Ir", 5.441, 2.846, 4.798], ["Ir", 3.581, 7.122, 5.182], ["Ir", 2.821, 3.445, 5.224], ["Ir", 4.404, 10.965, 5.285], ["Ir", 10.85, 7.685, 5.486], ["Ir", 10.045, 3.751, 5.578], ["Ir", 7.318, 4.439, 5.847], ["Ir", 6.191, 0.634, 5.961], ["Ir", 8.216, 8.267, 6.071], ["Ir", 5.517, 8.567, 6.142], ["Ir", 4.781, 4.923, 6.28], ["Ir", 9.778, 1.176, 6.407], ["Ir", 2.472, 9.752, 6.609], ["Ir", 3.824, 1.861, 6.919], ["Ir", 9.429, 5.988, 6.929], ["Ir", 2.264, 5.571, 7.008], ["C", 8.794, 3.973, 7.105], ["Ir", 6.405, 10.645, 7.196], ["Ir", 6.727, 6.528, 7.368], ["Ir", 7.536, 2.36, 7.474], ["Ir", 10.161, 11.0, 7.621], ["Ir", 1.515, 2.978, 7.864], ["Ir", 10.365, 8.337, 7.877], ["Ir", 1.805, 0.251, 8.039], ["Ir", 4.356, 8.916, 8.349], ["Ir", 4.518, 6.241, 8.46], ["Ir", 5.197, 3.499, 8.504], ["Ir", 5.645, 0.853, 8.633], ["Ir", 8.181, 9.462, 8.734], ["Ir", 9.049, 4.144, 9.048], ["Ir", 9.41, 1.39, 9.108], ["Ir", 8.568, 6.86, 9.129], ["Ir", 2.168, 9.989, 9.307], ["Ir", 2.45, 7.307, 9.417], ["Ir", 2.829, 4.624, 9.488], ["Ir", 3.301, 1.948, 9.593], ["Ir", 5.952, 10.549, 9.815], ["Ir", 6.256, 7.85, 9.871], ["Ir", 6.661, 5.215, 9.947], ["Ir", 7.086, 2.538, 10.16], ["Ir", 9.734, 11.117, 10.305], ["Ir", 10.082, 8.448, 10.524], ["Ir", 10.437, 5.739, 10.617], ["Ir", 1.036, 3.048, 10.676], ["Ir", 1.419, 0.372, 10.792], ["Ir", 4.057, 8.981, 10.982], ["Ir", 4.399, 6.288, 11.11], ["Ir", 4.791, 3.613, 11.158], ["Ir", 5.184, 0.924, 11.311], ["Ir", 7.795, 9.536, 11.465], ["Ir", 8.192, 6.853, 11.675], ["Ir", 8.55, 4.161, 11.721], ["Ir", 8.939, 1.46, 11.824], ["Ir", 11.595, 10.099, 12.01], ["Ir", 2.165, 7.407, 12.133], ["Ir", 2.544, 4.708, 12.222], ["Ir", 2.915, 2.024, 12.334], ["Ir", 5.551, 10.644, 12.495], ["Ir", 5.922, 7.954, 12.634], ["Ir", 6.302, 5.265, 12.738], ["Ir", 6.678, 2.582, 12.847], ["Ir", 9.321, 11.198, 12.991], ["Ir", 9.693, 8.517, 13.169], ["Ir", 10.074, 5.817, 13.286], ["Ir", 0.648, 3.128, 13.363], ["Ir", 1.042, 0.448, 13.51], ["Ir", 3.67, 9.072, 13.673], ["Ir", 4.038, 6.374, 13.781], ["Ir", 4.426, 3.676, 13.882], ["Ir", 4.804, 0.991, 14.016], ["Ir", 7.438, 9.617, 14.16], ["Ir", 7.808, 6.933, 14.318], ["Ir", 8.189, 4.239, 14.4], ["Ir", 8.566, 1.548, 14.527], ["Ir", 11.209, 10.175, 14.677], ["Ir", 1.79, 7.485, 14.805], ["Ir", 2.165, 4.79, 14.913], ["Ir", 2.541, 2.101, 15.036], ["Ir", 5.179, 10.723, 15.188], ["Ir", 5.555, 8.034, 15.322], ["Ir", 5.927, 5.34, 15.432], ["Ir", 6.309, 2.651, 15.549], ["Ir", 8.948, 11.274, 15.695]], "upper_crystal": {"fills_the_heights_above_A": 15.759, "vectors_A": [[9.8028, 0.0, 0.0], [2.2622, 11.3109, 0.0], [0.377, -2.6895, 0.1282]], "atoms_A": [["Ir", 6.685, -0.037, 15.695]]}}, "run_times": ["relaxations of the guest in the boundary's holes, on the learned potential PET-MAD (241 atoms): 756 s on 32 vCPUs (Intel Xeon).", "r²SCAN relaxation of the boundary with its guest, in our DFT code (241 atoms): 223 s on 32 vCPUs (AMD EPYC).", "r²SCAN relaxation of the clean boundary, in our DFT code (239 atoms): 13 s on one H200.", "relaxations of the guest in the perfect crystal's holes, on the learned potential PET-MAD (145 atoms): 71 s on 32 vCPUs (AMD EPYC).", "r²SCAN relaxation of the guest in the perfect crystal, in our DFT code, 3 runs (144 to 145 atoms): 13 to 32 s each on one H200.", "r²SCAN single point of the perfect supercell, in our DFT code, 2 runs (144 atoms): 12 to 70 s each on one H200.", "r²SCAN single point of the guest in the perfect crystal, in our DFT code (145 atoms): 108 s on one H200.", "PBEsol relaxation of the bulk, in our DFT code (1 atoms): 6 s on 16 vCPUs (AMD EPYC).", "PBEsol single point of the guest in the perfect crystal, in our DFT code (145 atoms): 63 s on one H200.", "PBEsol single point of the perfect supercell, in our DFT code (144 atoms): 47 s on one H200.", "RPBE relaxation of the bulk, in our DFT code (1 atoms): 9 s on 16 vCPUs (AMD EPYC).", "RPBE single point of the guest in the perfect crystal, in our DFT code (145 atoms): 61 s on one H200.", "RPBE single point of the perfect supercell, in our DFT code (144 atoms): 40 s on one H200.", "r²SCAN single point of the bicrystal with its guests, in our DFT code (241 atoms): 98 s on one H100.", "r²SCAN single points of the grains' perfect crystals, in our DFT code (1 atoms): 13 s on one H200.", "PBEsol single point of the bicrystal with its guests, in our DFT code (241 atoms): 56 s on one H100.", "PBEsol single points of the grains' perfect crystals, in our DFT code (1 atoms): 9 s on one H200.", "RPBE single point of the bicrystal with its guests, in our DFT code (241 atoms): 53 s on one H100.", "RPBE single points of the grains' perfect crystals, in our DFT code (1 atoms): 13 s on one H200.", "r²SCAN single point of the bicrystal, in our DFT code (239 atoms): 85 s on one H200.", "PBEsol single point of the bicrystal, in our DFT code (239 atoms): 45 s on one H200.", "RPBE single point of the bicrystal, in our DFT code (239 atoms): 49 s on one H200.", "r²SCAN transmission in our DFT code (355 atoms): 397 s on one H100.", "PBEsol transmission in our DFT code (355 atoms): 331 s on one H100.", "LAK transmission in our DFT code (355 atoms): 404 s on one H100.", "transmission in our DFT code, with no result as it ran out of memory: 462 s on one H100.", "PBEsol+SOC transmission in our DFT code, in which at least one calculation stopped for want of memory, 2 runs: 6 to 1,340 s each on 32 vCPUs (Intel Xeon).", "PBEsol+SOC transmission in our DFT code, 2 runs (354 to 355 atoms): 4,454 to 4,566 s each on one H100.", "r²SCAN transmission in our DFT code (354 atoms): 348 s on one H200.", "PBEsol transmission in our DFT code (354 atoms): 281 s on one H200.", "LAK transmission in our DFT code (354 atoms): 348 s on one H200.", "transmission in our DFT code, with no result as it ran out of memory: 138 s on one H200.", "r²SCAN relaxation of the boundary with its guests taken out again, in our DFT code (239 atoms): 430 s on 32 vCPUs (Intel Xeon)."]}